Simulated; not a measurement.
{"formula": "Ti3NbO8", "space_group": "Cmc2_1", "property": "altermagnetism and spin splitting", "method": {"name": "r²SCAN+U (U = 1.4 eV on Ti)", "program": "dft", "known_error": "Its classing of a given order agreed with a second analysis for all 137 antiferromagnets in our tests, and r²SCAN overstated the largest splitting by 40% in the one metal that we set against photoemission (Yang et al., arXiv:2405.12575)."}, "notes": ["These values belong to the calculated collinear order, which may well not be the real one, and another order would have others.", "The remaining notes are on the crystal's structure and ground state.", "r²SCAN+U can choose the wrong magnetic order, or give one to a crystal that really has none."], "caution": "The crystal's structure or ground state is in some doubt; see the notes after the results.", "structure": {"cell": {"a": 5.932, "b": 10.398, "c": 9.249}, "sites": [["Ti", "4a", 0, 0.1716, 0], ["Ti", "8b", 0.2386, 0.4224, 0.0013], ["Nb", "4a", 0, 0.3232, 0.2812], ["O", "4a", 0, 0.0062, 0.0927], ["O", "4a", 0, 0.1678, 0.388], ["O", "4a", 0, 0.3319, 0.8919], ["O", "4a", 0, 0.4764, 0.131], ["O", "8b", 0.2153, 0.2639, 0.1238], ["O", "8b", 0.2414, 0.4104, 0.3891]], "relaxed_in": "r²SCAN+U (U = 1.4 eV on Ti)", "starting_structure": "a calculated one from the Alexandria database"}, "values": {"is_altermagnet": true, "largest_spin_moment_within_a_sphere_μB": 0.28, "wave_type": "d", "mean_splitting_in_the_top_1_eV_of_filled_states_eV": 0.004, "mean_splitting_in_the_bottom_1_eV_of_empty_states_eV": 0.012, "largest_splitting_in_those_filled_states_eV": 0.011, "is_clearly_below_other_sorts_of_order": false, "best_other_order_less_best_altermagnet_meV_per_magnetic_atom": 0.2}, "ground_state": {"method": "r²SCAN+U", "program": "dft", "energy_above_hull_meV_per_atom": 103, "magnetic_order": "antiferromagnetic", "kind_of_order_is_decided_in_this_method": false}, "notes_on_the_results": {"notes": ["In the calculated order, spins are parallel out to 3.10 Å, and opposed in all of the Ti2–Ti2 pairs at 4.90 Å and in none at 5.20 Å. An element's sites are numbered as they come in the structure. The real crystal's pattern can be another.", "It is an altermagnet, of d-wave type. No translation or inversion takes one spin's atoms to the other's, but a twofold screw rotation does. So the two spins' bands are split, with a sign that changes across two surfaces through Γ. Of the orders that were searched, the best that isn't an altermagnet lies within 1 meV per magnetic atom of it, which is too close to rank. That compares the best order of each sort on the structure and k-points of the search's rougher runs, and so leaves out what each gains by relaxing. An order that alternates from cell to cell is no altermagnet. For each of the 5 distinct ways to double the cell, the one that is most like this order was also run, with no atom moved from this order's own relaxed structure. The lowest of those, which alternates across the (001) planes, lies within 1 meV per magnetic atom of it, which is too close to rank. The energy that is given for the best other order counts the lowest of the doubled cells too.", "The splittings leave out spin–orbit coupling, and are between each band and the same band of the other spin at its k-point. A mean splitting is over a mesh of 251 k-points that is skewed to keep off the planes where symmetry allows no splitting. The largest splitting found in the top 1 eV of the filled states is 0.011 eV, between −0.25 and −0.24 eV from the valence top, at a point near k = (0.25, 0.38, 0.3). Bands are paired in order of energy, which understates a splitting where they cross. Here k is in the reciprocal axes of the conventional cell.", "Its class and wave type belong to the distorted crystal, and can be others in space group P6_3mc, with which the relaxation began.", "The remaining notes are on the crystal's structure and ground state.", "The crystal's relaxation began in space group P6_3mc with 24 atoms in the primitive cell, and didn't keep that symmetry.", "Another structure of this formula, one from the Materials Project in space group C2/m, lies 95 meV per atom below the crystal.", "The magnetic order is undecided, since the lowest states are too close to rank with confidence.", "The gap depends on the order: in r²SCAN+U and on the same k-points, another state, with a net moment of 1.0 μB per formula unit, has a gap that is 0.21 eV narrower.", "Where a spin is spread over several atoms, as here, the gap in r²SCAN+U was mostly from a tenth to nearly all of HSE06's in our tests."]}, "run_times": {"this_property": ["r²SCAN+U single point with band energies (24 atoms, 128 k-points, bands at 125 k-points, spin-polarised): 92 s on 16 vCPUs (Intel Xeon).", "r²SCAN+U single point, 6 runs (spin-polarised): from 38 s (24 atoms, 128 k-points) to 2.1 min (48 atoms, 64 k-points) on 16 vCPUs, summing to 6.2 min.", "Together these used 2.1 vCPU-hours."]}}